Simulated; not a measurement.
{"formula": "Sr2ScPt4Ge3", "space_group": "P-4m2", "property": "Bader charges", "method": {"name": "r²SCAN, with Bader's analysis of the density", "program": "our DFT code", "known_error": "In our tests on over 100 crystals, our DFT code's and VASP's mean charges of an element differed by 0.01 e in the median, and by about 0.3 e at most, in perchlorates, where our DFT code's match a calculation with all the electrons."}, "notes": ["Sites are numbered by element in the order of the structure's list, and are given only where an element's atoms differ by 0.05 e or more.", "A Bader charge is not an oxidation state: in a salt it's usually smaller, and in an alloy it also counts how the atoms share the space.", "Our own script averages the atoms' charges, and gives any maximum of the density on a bond between two like atoms of a non-metal or metalloid to those atoms.", "Electrons between the atoms, as in an electride, count as an atom's unless the density has a maximum there.", "The values leave out spin–orbit coupling."], "values": {"mean_charges_e": {"Sr": 1.41, "Sc": 1.57, "Pt": -1.2, "Ge": 0.14}, "charges_of_unlike_sites_e": {"Pt1": -0.83, "Pt2": -0.86, "Pt3": -1.55, "Ge1": -0.18, "Ge2": 0.29}, "mean_basin_volumes_Å3": {"Sr": 17.8, "Sc": 11.4, "Pt": 25.6, "Ge": 17.6}}, "structure": {"cell": {"a": 4.335, "c": 10.758}, "sites": [["Sr", "2g", 0, 0.5, 0.2614], ["Sc", "1a", 0, 0, 0], ["Pt", "1c", 0.5, 0.5, 0.5], ["Pt", "1d", 0, 0, 0.5], ["Pt", "2g", 0, 0.5, 0.8555], ["Ge", "1b", 0.5, 0.5, 0], ["Ge", "2g", 0, 0.5, 0.6235]], "relaxed_in": "r²SCAN", "starting_structure": "a calculated one from the Alexandria database"}, "ground_state": {"method": "r²SCAN", "program": "our DFT code", "energy_above_hull_meV_per_atom": 74, "magnetic_order": "none"}, "run_times": {"this_property": ["Our DFT code, r²SCAN single point with Bader charges (10 atoms, 432 k-points): 36 s on 4 vCPUs (AMD EPYC)."]}}